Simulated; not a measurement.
{"formula": "C20H10CoN12", "space_group": "P-1", "property": "refractive index and optical absorption", "method": {"name": "r²SCAN+rVV10 by independent particles, moved to HSE06's gap, without excitons, local fields, phonons or spin–orbit coupling", "program": "dft", "known_error": "We have no test on magnets, and in our tests on 54 other crystals with direct gaps over 1.2 eV, it missed the refractive index measured below the gap by 3% on average."}, "notes": ["HSE06 can open a false gap in a magnetic chalcogenide, pnictide or intermetallic compound of V, Cr, Fe, Co or Ni that is really a metal, or make a real gap far too wide: in one of our tests three times the measured one.", "The onsets share the error of HSE06's gap. In our tests on 44 magnetic insulators of 3d metals, HSE06 missed the measured gap, mostly an edge of absorption, by 0.7 eV on average, and was usually too wide.", "The remaining notes are on the crystal's structure and ground state.", "Without a U, the gap in r²SCAN+rVV10 of a compound with moments on an open d shell can be several times too narrow.", "r²SCAN+rVV10 can choose the wrong magnetic order, or give one to a crystal that really has none."], "caution": "Some of these results are doubtful; see the notes after them.", "structure": {"cell": {"a": 7.148, "b": 7.852, "c": 9.207, "alpha": 75.11, "beta": 79.86, "gamma": 89.29}, "sites": [["Co", "1a", 0, 0, 0], ["C", "2i", 0.0591, 0.663, 0.7705], ["C", "2i", 0.1051, 0.5525, 0.6755], ["C", "2i", 0.1159, 0.8408, 0.7098], ["C", "2i", 0.2047, 0.6143, 0.5243], ["C", "2i", 0.2139, 0.9002, 0.5588], ["C", "2i", 0.261, 0.7892, 0.4623], ["C", "2i", 0.3136, 0.7219, 0.0957], ["C", "2i", 0.3507, 0.2741, 0.9229], ["C", "2i", 0.4601, 0.4523, 0.2061], ["C", "2i", 0.4762, 0.6312, 0.1289], ["N", "2i", 0.0987, 0.9841, 0.7705], ["N", "2i", 0.1784, 0.1227, 0.6673], ["N", "2i", 0.182, 0.8037, 0.0681], ["N", "2i", 0.2128, 0.1867, 0.9704], ["N", "2i", 0.2474, 0.0749, 0.5407], ["N", "2i", 0.4371, 0.3037, 0.2691], ["H", "2i", -0.0169, 0.6153, 0.8863], ["H", "2i", 0.0664, 0.4134, 0.717], ["H", "2i", 0.2372, 0.5204, 0.4561], ["H", "2i", 0.3185, 0.1657, 0.4453], ["H", "2i", 0.3375, 0.8383, 0.3467]], "relaxed_in": "r²SCAN+rVV10", "starting_structure": "a measured one from the Crystallography Open Database"}, "values": {"refractive_index_at_long_wavelengths": 1.75, "electronic_permittivity": 3.08, "refractive_index_at_589_nm": 1.79, "refractive_index_at_589_nm_by_polarisation": {"at 33° from c": 1.64, "at 46° from a": 1.77, "at 24° from b": 1.95}, "birefringence_at_long_wavelengths": 0.293, "birefringence_at_589_nm": 0.312, "abbe_number": 28, "onset_of_direct_absorption_at_1_per_μm_eV": 4.05, "onset_above_band_gap_eV": 0.52, "onset_of_direct_absorption_at_10_per_μm_eV": 4.23, "direct_absorption_at_589_nm_per_μm": 0, "efficiency_of_an_ideal_solar_cell_0.5_μm_thick_by_direct_absorption_percent": 0.1}, "ground_state": {"method": "r²SCAN+rVV10", "program": "dft", "energy_above_hull_meV_per_atom": 325, "magnetic_order": "antiferromagnetic"}, "notes_on_the_results": {"notes": ["Every transition is moved up by 2.18 eV, which makes the least direct gap 3.56 eV, as in HSE06. The band gap in HSE06 is 3.54 eV, and without phonons nothing is absorbed between the two.", "The transition across r²SCAN+rVV10's least direct gap is forbidden or nearly so: its Kane energy 2|p|²/m is under 0.01 eV. The first transition at that point whose mean Kane energy is 1 eV or more lies 2.55 eV higher.", "Direct absorption that is under 1 per μm, but can still matter in a thick piece, begins at the least direct gap of 3.56 eV.", "Some polarisation reaches 1 per μm at 4.04 eV, and at 4.52 eV all of them do, a spread of 0.48 eV. The first polarisation lies at 42° from a and the last at 39° from a, 80° apart.", "Up to 11 eV, the mean ε₂, smoothed, has peaks of 1.0 at 4.3 eV, 5.2 at 6.3 eV, 5.1 at 7.8 eV and 2.9 at 9.6 eV.", "The shift exceeds the gap that it corrects, so the strength of the absorption near the edge is uncertain. Where that absorption is strong, the index is uncertain too, even at long wavelengths. In a magnet one shift for all transitions is crude, and those within an ion's own shell, which colour many such crystals, are missing. Local fields would lower the index and the absorption most for light polarised perpendicular to its chains.", "The remaining notes are on the crystal's structure and ground state.", "Its volume ends 6% smaller than in the measured structure from which it began. The calculation leaves out thermal and zero-point expansion."]}, "run_times": {"this_property": ["HSE06 single point with band energies (86 atoms, 8 k-points, bands at 4 k-points, spin-polarised): 2.1 min on 32 vCPUs (AMD EPYC).", "r²SCAN+rVV10 single point with independent-particle optics, 2 runs (86 atoms, 48 k-points, spin-polarised): 4.0 min (1 k-point for the optics, 115 empty bands) and 1.8 h (235 empty bands) on 16 vCPUs (AMD EPYC).", "Together these used 31 vCPU-hours."]}}